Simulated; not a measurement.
{"formula": "NaSi17", "space_group": "Fd-3m", "property": "optical response and colour of a metal", "method": {"name": "r²SCAN", "program": "dft", "known_error": "In our tests on 21 metals, its reflectance near 633 nm missed the measured one by 4 percentage points in the median, but by 19 to 28 in copper, TiN and AuAl₂, and in an earlier test by 38 in VN."}, "notes": ["The spectrum is that of independent particles, without local fields or spin–orbit coupling. The free electrons' damping isn't calculated, but taken as 0.1 eV. The transitions between bands are smeared by 0.1 eV, and their lifetimes, which would smooth peaks and dips, are left out.", "A reflectance is a flat surface's at normal incidence, and the colour is that of its mirror reflection in daylight. They and ε are means over polarisations. The film is free-standing and has that mean ε, and the sunlight is AM1.5G. The sphere is far smaller than the wavelength, and a value for a range is a mean over photon energy.", "The lowest plasmon is taken as the first energy at which ε₁ rises through zero with an ε₂ under 2, or under 5 if that zero is sharp. The strongest peak of energy loss can lie far higher. Over 8 eV ε₁ often grazes zero, so the plasmon can be many eV wide, and another zero could have counted. Its energy hasn't been tested against measurement."], "values": {"unscreened_plasma_energy_of_free_electrons_eV": 1.41, "lowest_plasmon_eV": 16.04, "interband_onset_eV": null, "reflectance_percent": {"450 nm": 40, "550 nm": 34, "633 nm": 31, "650 nm": 30}, "permittivity_at_633_nm": {"ε1": 12, "ε2": 0.77}, "interband_ε2": {"0.5 eV": 25, "0.75 eV": 9.5, "1 eV": 4.7, "1.25 eV": 2.7, "1.5 eV": 0.93, "2 eV": 0.84, "3 eV": 8.7, "5 eV": 18}, "colour_CIELAB": {"L*": 65, "a*": -1, "b*": -7, "C*": 7}, "sunlight_absorbed_by_an_opaque_piece_percent": 69, "daylight_through_a_10_nm_film_percent": 58, "absorption_of_a_small_sphere_in_water_um2_per_um3": {"400 to 700 nm": 2.6, "700 to 1350 nm": 3.1}, "mean_interband_ε2_from_800_to_2500_nm": 6.8}, "structure": {"origin_choice": 2, "cell": {"a": 14.663}, "sites": [["Na", "8a", 0.125, 0.125, 0.125], ["Si", "8b", 0.375, 0.375, 0.375], ["Si", "32e", 0.2828, 0.2828, 0.2828], ["Si", "96g", 0.0672, 0.0672, 0.8708]], "relaxed_in": "r²SCAN", "starting_structure": "a calculated one from the Open Quantum Materials Database"}, "ground_state": {"method": "r²SCAN", "program": "dft", "energy_above_hull_meV_per_atom": 63, "magnetic_order": "none"}, "notes_on_the_results": {"notes": ["The mean ε₁ first rises through zero at 0.22 eV, but with an ε₂ of 29 that is too damped to count as a plasmon. The lowest zero that is sharp, or has little loss, is the plasmon at 16.04 eV.", "Up to 8 eV, the mean ε₂ of the transitions between bands has local peaks of 26 at 0.4 eV and 29 at 4.4 eV. It is already over 1 at 0.3 eV, the lowest energy that is looked at, so no onset is given. But it falls under 1 higher up. Counting only energies below 5 eV, it stays there longest from 1.50 eV, and that stretch ends at 2.05 eV. A clear window, in which it stays under 1 just above the plasmon, is looked for only where the plasmon lies under 5 eV.", "Between 0.5 and 5 eV, a small sphere of it in water absorbs with its most prominent peak at 0.83 eV, where its cross-section for each volume is 8.0 μm² per μm³ and ε is 1.7 + 7.4i. By 5 eV that cross-section has risen further, to 27. The sphere's plasmon needs ε₁ near −3.5 and a small ε₂.", "The remaining notes are on the crystal's structure and ground state.", "The ground state's Fermi level lies about 0.3 eV above a gap of about 1.2 eV, with 2 electrons between them for every 36 atoms."]}, "run_times": {"this_property": ["r²SCAN single point with independent-particle optics (36 atoms, 5×5×5 k-mesh, 300 bands, k·p interpolation between the k-points): 81 s on 16 vCPUs (Intel Xeon)."]}}